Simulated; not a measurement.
{"formula": "Cs3Tm2BiSe6", "space_group": "C2/m", "property": "orbital make-up of the electronic states", "method": {"name": "r²SCAN+rVV10, with Löwdin's projections of the states", "program": "our DFT code", "known_error": "In our tests on 61 crystals, our DFT code and VASP agreed within 0.05 eV on a centre and 1 point on a share nine times in ten, but another choice of orbitals often changes a share by 10 to 60% of itself, and typically moves a centre by 0.1 eV, or by 0.3 for an early metal's d and 0.7 for a metal's p."}, "notes": ["Our DFT code projects the states on free atoms' orbitals, made orthogonal by Löwdin's method, and our own script averages over energy, so counts and shares are approximate.", "A shell's centre is the mean energy of the middle 80% of its filled states, over all its element's atoms, and its marks are the means around their 10% and 90% points. Its count includes its share of the bonds, so a formally empty shell has one too.", "Energies are from the valence-band top, and states are counted down to −17 eV. A shell may have gaps between its marks, so its centre is a mean and needn't be a level. Weight in a distant band can pull a mark far out, and the centre too.", "The shares of the highest filled and the lowest empty state are means over any states that are degenerate with them. Those within 0.3 eV can differ, since a flatter band nearby can outweigh that state.", "The empty d shell of Cs isn't projected on, so the other atoms' shares take in part of that weight.", "The d shell of Tm is wide enough to take in part of the neighbours' states, so its weight in the filled states can be too high.", "These states are calculated without spin–orbit coupling, which would split Bi 6p, Cs 5p and Se 4p.", "The remaining notes are on the crystal's structure and ground state.", "Tm is calculated as trivalent, with its 4f electrons held in the core, so their moment and levels are left out. Its PAW file is pslibrary's, regenerated with an added f projector that was set by agreement with VASP.", "Tm's empty 4f level may really lie below the conduction band, and narrow the gap.", "Without spin–orbit coupling, the gap in r²SCAN+rVV10 of a compound of Pb, Bi or Po can be far wider than the real one, as it is in PbTe and Bi₂Te₃.", "With spin–orbit coupling a gap in r²SCAN+rVV10 is usually too narrow, so it needn't be nearer the real one than the gap without.", "The ground state's values with spin–orbit coupling are our DFT code's without it, plus the changes that VASP finds in r²SCAN, since our DFT code can't add it with our PAW files that hold 4f electrons in the core."], "caution": "Some of these results are doubtful; see the notes after them.", "structure": {"cell": {"a": 7.293, "b": 12.628, "c": 8.635, "beta": 106.33}, "sites": [["Cs", "2a", 0, 0, 0], ["Cs", "4g", 0, 0.337, 0], ["Tm", "4h", 0, 0.167, 0.5], ["Bi", "2d", 0, 0.5, 0.5], ["Se", "4i", 0.2172, 0, 0.6858], ["Se", "8j", 0.2348, 0.3277, 0.6874]], "relaxed_in": "r²SCAN+rVV10", "starting_structure": "a calculated one from the Alexandria database"}, "values": {"filled_shells": {"Cs 5p": {"electrons_per_atom": 6.0, "centre_eV": -8.34, "lower_mark_eV": -8.9, "upper_mark_eV": -8.1}, "Tm 5d": {"electrons_per_atom": 1.8, "centre_eV": null, "lower_mark_eV": null, "upper_mark_eV": -0.9}, "Bi 6s": {"electrons_per_atom": 2.0, "centre_eV": -9.68, "lower_mark_eV": -12.7, "upper_mark_eV": -2.8}, "Bi 6p": {"electrons_per_atom": 2.2, "centre_eV": null, "lower_mark_eV": null, "upper_mark_eV": -1.9}, "Se 4p": {"electrons_per_atom": 4.9, "centre_eV": -1.5, "lower_mark_eV": -3.0, "upper_mark_eV": -0.4}}, "shares_within_0.3_eV_of_the_valence_band_top_percent": {"Se 4p": 85, "Bi 6s": 7, "Tm 5d": 5, "the rest": 3}, "shares_within_0.3_eV_of_the_conduction_band_bottom_percent": {"Tm 5d": 43, "Se 4p": 5, "Bi 6p": 1, "the rest": 50}, "shares_of_the_highest_filled_state_percent": {"Se 4p": 85, "Bi 6s": 8, "Tm 5d": 4, "the rest": 3}, "shares_of_the_lowest_empty_state_percent": {"Tm 5d": 42, "Se 4p": 4, "the rest": 53}}, "ground_state": {"method": "r²SCAN+rVV10", "program": "our DFT code", "energy_above_hull_meV_per_atom": 0, "magnetic_order_without_4f_moments": "none"}, "notes_on_the_results": {"notes": ["Part of Tm 5d lies far down, among the s bands, which pull its lower mark down to −11.6 eV, and can pull its centre too, which comes out at −2.88 eV, so neither is given as a value.", "Part of Bi 6p lies far down, among the s bands, which pull its lower mark down to −10.0 eV, and can pull its centre too, which comes out at −3.45 eV, so neither is given as a value.", "The highest energy at which Cs 5p holds most of the states is −7.94 eV, and the next band begins 4.55 eV above that.", "The rest of the states lies in shells that aren't named, such as most elements' outer s, or in no orbital, as between the atoms. At the conduction-band bottom it is so large that the named shells are a poor description. Most metals' empty p shells aren't projected on, so their neighbours' counts and shares take in part of that weight.", "The remaining notes are on the crystal's structure and ground state.", "The ground state's band edges weren't searched for again with spin–orbit coupling, so its gap with that may be too wide."]}, "run_times": {"this_property": ["Our DFT code, r²SCAN+rVV10 single point with density of states (12 atoms, 48 k-points, 567-point k-mesh for the density of states): 22 s on 16 vCPUs (AMD EPYC)."]}}